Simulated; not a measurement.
{"defect": "Ga in place of Al", "place": "4.8 Å into the amorphous Al₂O₃ from interface 1, the Ga face, (0001), of Al₀.₂₅Ga₀.₇₅N under Al₂O₃", "stack": "Al₂O₃ on Al₀.₂₅Ga₀.₇₅N(0001)", "series": ["Ga on the Al site of amorphous Al₂O₃ in a stack of Al₂O₃ on Al₀.₂₅Ga₀.₇₅N(0001), by its depth at interface 1, the Ga face, (0001), of Al₀.₂₅Ga₀.₇₅N under Al₂O₃"], "model": "The clean cell has 285 atoms and is 11.5 × 11.5 Å in the plane. It repeats 13 Å of Al₀.₂₅Ga₀.₇₅N and 11 Å of amorphous Al₂O₃, with no vacuum. The cell is a periodic stack of 13 Å of Al₀.₂₅Ga₀.₇₅N(0001), at GaN's r²SCAN lattice in the plane, and 11 Å of amorphous Al₂O₃, of about 3.2 g/cm³. The alloy's Al atoms lie at random, while its band edges are those of an ordered crystal. The channel's two faces have 12 N–Al, 10 Ga–O, 4 Al–O, 3 N–H and 1 Ga–H bonds. The film has just enough oxygen to close every shell. The learned potentials NEP89 and PET-MAD melted the film and cooled it over about 110 ps, with restraints that kept the faces' chosen bonds, the layers and a small dipole, and hindered its crystallising. It was chosen from several such quenches for a clean gap and a weak field in the channel, in r²SCAN, as Al₂O₃ on GaN(0001), whose elements were then changed. r²SCAN made and undid 24 defects in it, to let it settle, and relaxed its atoms and its period. A real interface has many local structures, and this is only one model. The disorder of so small a cell leaves a built-in field of about 0.6 V/nm in the film, in HSE06, which shifts its levels with depth. The Al₂O₃ has partly ordered, following the crystal, with its O in five planes, so it is no true glass, though its band edges are taken as the glass's.", "method": "Plane-wave PAW DFT in our DFT code, with waves that fade out about a cutoff of 510 eV and end at 561, the one k-point (¼, ¼, ¼) and 0.01 eV of Gaussian smearing. The meta-GGA r²SCAN and the screened hybrid HSE06 each relaxed all the atoms, at a fixed lattice. The learned potential PET-MAD, which knows no charge, relaxed 48 starts near this site and proposed 12 forms. Rough neutral single points, and then the relaxed states' orbitals, suggested which charges could be stable with the Fermi level between about -0.6 and 4.8 eV on HSE06's scale below. No charge past ±4 was tried, nor past ±2 in a cell that differs from the clean one only by an O atom or an added H. r²SCAN relaxed the likeliest forms, and some that were built by rule, with the charge 0, −1 or −2. In each charge that it held, it also relaxed any new form among the lowest two that another learned potential found from those forms and 32 or more distortions. That search had two rounds, whose starts and forms are counted together, repeats included. The second had more and other distortions, and handed up to twice as many forms to r²SCAN. HSE06 relaxed the lowest of them and further starts, with the charge 0, −1 or −2. Each charge's lowest state was then solved again, in every functional, with a free spin and a search for lower electronic states. A charge counts only if it stays at the defect. Its periodic images are removed by this study's own solution of Komsa and Pasquarello's model, with a Gaussian charge and a fitted dipole between layers of calculated permittivity, lined up at the far atoms. As a check, HSE06 relaxed each state again in a cell of twice the area, without that search. A layer's band edges are calculated apart, in the same functional on a k-mesh, and lined up by the potential at its inner atoms. They are the bulk material's, and lack a thin layer's confinement, though a monolayer's are those of the lone sheet. A crystal's have r²SCAN's shift from spin–orbit coupling, which nothing else has, and a glass's lie in the tails of its bands. No energy has vibrations or temperature.", "known_errors": "Against 10 measured levels of dangling bonds at Si and SiC under SiO₂, HSE06 was 0.58 eV off on average (28% of the gap). That failed our check, as it did no better between like cases than predicting no change. On Si its +1/0 levels were on average 0.31 eV too low (28%), and its 0/−1 levels 0.13 eV too high (12%). On SiC those of a C adatom over a second-layer C, which may not be the measured centre, were 2.01 eV too high (62%). On the hollow site, which was tried afterwards, its +1/0 level was 0.43 eV too low (13%), and its 0/−1 level 0.92 eV too high (28%). Against 46 measured levels of main-group defects in bulk crystals, placed in the middle of such stacks' channels, HSE06 gave a value for 43, and was 0.13 eV off on average (7% of the gap). That missed our marks, but beat predicting no change between like cases. Against 24 measured levels of transition metals placed likewise, HSE06 was 0.18 eV off on average (13% of the gap). That passed our check. Against 9 measured levels in insulators, which are less surely assigned, HSE06 gave a value for 7, and was 0.54 eV off on average (8% of the insulator's calculated gap), mostly too low. That missed our marks, but beat predicting no change between like cases. Against 36 measured valence offsets at insulators, HSE06 was 0.73 eV off on average (36% of their size), mostly too low. That missed our marks, but beat predicting no change between like cases. HSE06's isotropic hyperfine couplings were a median of 22% from 9 measured ones. That missed our marks, but beat predicting no change between like cases. This stack's HSE06 barrier for holes from Al₀.₂₅Ga₀.₇₅N into amorphous Al₂O₃, at its (0001) face, is 0.77 eV (77%) under the median of 2 laboratories' measurements. This stack's HSE06 barrier for electrons from Al₀.₂₅Ga₀.₇₅N into amorphous Al₂O₃, at its (0001) face, is 0.64 eV (30%) under one laboratory's measurement. A 4×4 k-mesh moved r²SCAN's formation energies of seven defects by up to 0.03 eV (about 1%) in a stack on Si that is 12 Å wide, and a Si vacancy's by 0.18 eV (about 5%) in one of 11 Å. The search for forms had one round unless the method says two, and it can miss a lower one, above all in a glass. After one round, a harder search put some charge over 0.1 eV lower in r²SCAN in 18 of 70 random defects, by 0.55 eV on average (19% of those formation energies) and up to 1.3. After two, a third round did so in 8 of 50 others, by 0.47 eV on average (23% of those formation energies) and up to 1.0. A state with fewer than two unpaired electrons had our DFT code's light search for lower electronic states, and its standard one lowered none of 180 such states. In 139 defects, VASP's r²SCAN levels on the same structures differed by 0.02 eV on average (0.8% of the first layer's HSE06 gap).", "notes": ["The defect may have further levels in its own layer's wider gap, since a charge whose orbital lies in the bands of Al₀.₂₅Ga₀.₇₅N can't be kept on it here.", "A level within about 1 eV of an edge of amorphous Al₂O₃ may be that of a carrier which the glass traps by itself, beside the defect.", "At a level outside the gap of Al₀.₂₅Ga₀.₇₅N, one of the two charges would in time give its carrier to those bands. It stays at the defect here, since this thin cell's gap is wider or its own atoms hold it."], "conventions": "Edges, levels and orbitals count from each functional's own valence edge of Al₀.₂₅Ga₀.₇₅N, where that layer comes nearest to the defect. A formation energy has the Fermi level there, and exchanges atoms with α-Ga and fcc Al. A solid element has its r²SCAN structure, a dense k-mesh, and no spin unless it's Cr, Mn, Fe, Co or Ni. A hybrid's energy for a metal is a doubtful zero, as the program often warned there of an unstable state, and its search lowered Co and Ni by 0.1 to 0.3 eV an atom. Atoms keep their numbers in the clean stack. The near atoms' places count from the defect's centre, with z across the layers. Each is at its periodic image nearest that, so a bond may cross the cell's edge. An IAO charge is an atom's charge in our DFT code's intrinsic atomic orbitals. A distortion includes any shift of whole layers against each other, which so small a cell can exaggerate.", "the_site_in_the_clean_stack_in_HSE06": {"atoms": [{"atom": "Al178", "bonds_angstrom": ["O 1.752", "O 1.775", "O 1.828", "O 1.830"], "bond_angles_degrees": [88.2, 96.0, 102.2, 105.2, 133.3, 138.0], "iao_charge": 1.37}]}, "band_edges_eV": {"HSE06": {"Al₀.₂₅Ga₀.₇₅N": {"valence": 0.0, "conduction": 3.71}, "amorphous Al₂O₃": {"valence": -0.61, "conduction": 4.83}}, "HISS": {"Al₀.₂₅Ga₀.₇₅N": {"valence": 0.0, "conduction": 4.6}, "amorphous Al₂O₃": {"valence": -0.82, "conduction": 5.69}}, "TASK": {"Al₀.₂₅Ga₀.₇₅N": {"valence": 0.0, "conduction": 3.67}, "amorphous Al₂O₃": {"valence": -0.45, "conduction": 5.66}}, "r²SCAN": {"Al₀.₂₅Ga₀.₇₅N": {"valence": 0.0, "conduction": 2.89}, "amorphous Al₂O₃": {"valence": -0.33, "conduction": 4.04}}, "G₀W₀ from HSE06, in the bulk crystal, on HSE06's scale, with no like correction to the defect's levels": {"known_error": "G₀W₀'s edges aren't shown to be better than the hybrids'. It has no vertex terms or vibrations, its gap of Si is 1.41 eV, or 26% over the 1.12 measured at room temperature, and a start from r²SCAN made seven crystals' gaps 6 to 15% narrower.", "Al₀.₂₅Ga₀.₇₅N": {"valence": -0.83, "conduction": 3.65}}}, "lowest held charges as the Fermi level rises through the gap of Al₀.₂₅Ga₀.₇₅N": {"HSE06": ["0"], "HISS": ["0", "−2"], "TASK": ["0", "−2"], "r²SCAN": ["0"]}, "charge_transition_levels": [{"charges": "0/−1", "eV": {"HSE06": 4.19, "HISS": 4.74, "TASK": 3.66, "r²SCAN": 3.51}, "against Al₀.₂₅Ga₀.₇₅N": {"over the conduction edge": ["HSE06", "HISS", "r²SCAN"], "in the gap": ["TASK"]}, "in_HSE06": {"both_charges_can_be_the_lowest": false, "mass_weighted_distortion_angstrom_root_u": 5.1, "note": "The two charges differ in their bonds, so the distortion and any relaxation energy include that rebonding, which may have a barrier.", "from the edges of Al₀.₂₅Ga₀.₇₅N, eV": {"over_valence": 4.19, "under_conduction": -0.47}, "from the edges of amorphous Al₂O₃, eV": {"over_valence": 4.79, "under_conduction": 0.64}, "at the fixed atoms of charge −1": {"vertical_level_eV": 1.85, "relaxation_energy_eV": 2.34}, "eV in a cell of twice the area": 4.19}}, {"charges": "0/−2", "eV": {"HSE06": 3.79, "HISS": 4.32, "TASK": 3.5, "r²SCAN": 3.21}, "against Al₀.₂₅Ga₀.₇₅N": {"over the conduction edge": ["HSE06", "r²SCAN"], "in the gap": ["HISS", "TASK"]}, "in_HSE06": {"both_charges_can_be_the_lowest": true, "mass_weighted_distortion_angstrom_root_u": 13.1, "note": "The two charges differ in their bonds, so the distortion and any relaxation energy include that rebonding, which may have a barrier.", "from the edges of Al₀.₂₅Ga₀.₇₅N, eV": {"over_valence": 3.79, "under_conduction": -0.08}, "from the edges of amorphous Al₂O₃, eV": {"over_valence": 4.4, "under_conduction": 1.04}, "eV in a cell of twice the area": 3.76}}, {"charges": "−1/−2", "eV": {"HSE06": 3.39, "HISS": 3.91, "TASK": 3.35, "r²SCAN": 2.9}, "against Al₀.₂₅Ga₀.₇₅N": {"in the gap": ["HSE06", "HISS", "TASK"], "over the conduction edge": ["r²SCAN"]}, "in_HSE06": {"both_charges_can_be_the_lowest": false, "mass_weighted_distortion_angstrom_root_u": 13.5, "note": "The two charges differ in their bonds, so the distortion and any relaxation energy include that rebonding, which may have a barrier.", "from the edges of Al₀.₂₅Ga₀.₇₅N, eV": {"over_valence": 3.39, "under_conduction": 0.32}, "from the edges of amorphous Al₂O₃, eV": {"over_valence": 4.0, "under_conduction": 1.44}, "at the fixed atoms of charge −2": {"vertical_level_eV": 1.63, "relaxation_energy_eV": 1.77}, "eV in a cell of twice the area": 3.34}}], "U = E(q+1) + E(q−1) − 2E(q), in eV, by q": {"−1": {"HSE06": -0.8, "HISS": -0.83, "TASK": -0.32, "r²SCAN": -0.61}}, "charge_states": [{"charge": "0", "formation_energy_eV": {"HSE06": 2.73, "HISS": 2.88, "r²SCAN": 2.82}, "in_HSE06": {"net_spin_moment_mu_B": 0, "atoms": [{"atom": "Ga286", "bonds_angstrom": {"O197": 1.812, "O170": 1.843, "O281": 1.902, "O207": 1.904}, "bond_angles_degrees": [86.4, 95.8, 102.0, 105.4, 132.8, 140.9], "iao_charge": 1.19}], "new_bonds_angstrom": {"O170–Ga286": 1.84, "O197–Ga286": 1.81, "O207–Ga286": 1.9, "O281–Ga286": 1.9}, "largest_move_of_a_host_atom_angstrom": {"within 5 Å": 0.09, "beyond": 0.02}, "included_correction_for_periodic_images_eV": 0.0, "near_atoms_angstrom": {"Ga286": [0.0, 0.0, 0.0], "O197": [-0.25, 0.5, -1.72], "O170": [-1.73, -0.33, 0.56], "O281": [0.61, 0.69, 1.66], "O207": [1.58, -1.06, -0.01], "O217": [-0.24, -2.99, 0.11], "Al273": [0.96, -0.78, 2.78], "Al218": [3.07, -0.11, -0.21], "Al174": [1.38, -2.8, -0.34], "Al240": [-2.2, 0.08, 2.25], "Al248": [0.09, 2.26, 2.37], "Al262": [-2.84, -1.67, 0.16], "Al230": [0.15, 2.04, -2.6], "O274": [2.96, 1.52, 0.54], "O282": [-0.87, -0.71, 3.2], "Al275": [-1.89, 0.07, -2.84], "O193": [-1.63, 1.79, 2.45]}}, "change of HSE06's formation energy in a cell of twice the area, eV": 0.0}, {"charge": "−1", "formation_energy_eV": {"HSE06": 6.92, "HISS": 7.61, "r²SCAN": 6.34}, "in_HSE06": {"net_spin_moment_mu_B": 1, "atoms": [{"atom": "Ga286", "bonds_angstrom": {"O197": 1.863, "O170": 1.911, "O207": 2.044}, "bond_angles_degrees": [101.3, 103.0, 114.2], "iao_charge": 0.82}], "new_bonds_angstrom": {"O170–Ga286": 1.91, "Al194–O281": 1.96, "O197–Ga286": 1.86, "O207–Ga286": 2.04}, "largest_move_of_a_host_atom_angstrom": {"within 5 Å": 0.69, "beyond": 0.11}, "hirshfeld_spins": {"Ga286": 0.49, "O197": 0.1, "O281": 0.08}, "hyperfine_couplings_MHz": [{"atom": "Ga286", "isotope": "Ga-69", "isotropic": 5155.1, "principal_values": [5076.0, 5080.0, 5309.4]}, {"atom": "O197", "isotope": "O-17", "isotropic": -87.4, "principal_values": [-120.5, -71.2, -70.5]}, {"atom": "O281", "isotope": "O-17", "isotropic": -79.0, "principal_values": [-103.0, -67.0, -67.0]}, {"atom": "O170", "isotope": "O-17", "isotropic": -74.6, "principal_values": [-90.5, -66.8, -66.3]}], "localised_orbitals": [{"eV": 2.59, "spin": "up", "filling": 1.0, "share_on_the_near_atoms": 0.89, "largest_shares": {"Ga286": 0.49, "O197": 0.1, "O281": 0.1}}, {"eV": 4.78, "spin": "down", "filling": 0.0, "share_on_the_near_atoms": 0.58, "largest_shares": {"Ga286": 0.3, "O197": 0.06, "O281": 0.05}}], "included_correction_for_periodic_images_eV": 0.11, "near_atoms_angstrom": {"Ga286": [-0.03, 0.34, -0.09], "O207": [1.51, -1.0, 0.08], "O170": [-1.71, -0.31, 0.55], "O197": [-0.33, 0.39, -1.93], "O281": [0.97, 0.83, 2.15], "Al218": [3.01, -0.11, -0.19], "Al174": [1.32, -2.74, -0.28], "O217": [-0.27, -3.07, 0.2], "Al240": [-2.18, 0.09, 2.23], "Al273": [1.0, -0.81, 2.85], "Al262": [-2.81, -1.66, 0.15], "Al230": [0.1, 1.99, -2.66], "O282": [-0.85, -0.72, 3.15], "O274": [2.94, 1.52, 0.54], "Al248": [0.11, 2.33, 2.48], "O193": [-1.59, 1.78, 2.46], "Al275": [-1.93, 0.04, -2.86]}}, "change of HSE06's formation energy in a cell of twice the area, eV": 0.0, "higher_forms_without_the_electronic_search": {"r²SCAN": [{"eV_higher": 0.27, "net_spin_moment_mu_B": 1, "new_bonds_angstrom": {"O170–Ga286": 1.89, "Al194–O281": 1.94, "O197–Ga286": 1.83, "O207–Ga286": 1.94}}]}}, {"charge": "−2", "formation_energy_eV": {"HSE06": 10.31, "HISS": 11.52, "r²SCAN": 9.24}, "in_HSE06": {"net_spin_moment_mu_B": 0, "atoms": [{"atom": "Ga286", "bonds_angstrom": {"O197": 1.849, "O170": 1.974, "O207": 2.115, "Al276": 2.545}, "bond_angles_degrees": [97.8, 98.7, 103.1, 111.8, 113.2, 131.1], "iao_charge": 0.65}, {"atom": "Al220", "bonds_angstrom": {"O242": 1.798, "O254": 1.818, "O269": 1.9, "N5": 1.912}, "bond_angles_degrees": [93.6, 102.5, 103.5, 108.0, 119.4, 126.4], "iao_charge": 1.28, "iao_charge_in_the_clean_stack": 1.26}, {"atom": "O282", "bonds_angstrom": {"Al240": 1.759, "Al273": 1.828, "Al195": 1.834}, "bond_angles_degrees": [98.3, 115.1, 130.4], "iao_charge": -0.91, "iao_charge_in_the_clean_stack": -0.88}, {"atom": "O237", "bonds_angstrom": {"Al203": 1.864, "Al195": 1.891, "Al262": 1.913}, "bond_angles_degrees": [95.3, 95.8, 118.9], "iao_charge": -0.89, "iao_charge_in_the_clean_stack": -0.87}, {"atom": "Al240", "bonds_angstrom": {"O282": 1.759, "O170": 1.762, "O193": 1.772, "O266": 1.829}, "bond_angles_degrees": [82.3, 100.1, 102.8, 116.2, 116.8, 136.1], "iao_charge": 1.34, "iao_charge_in_the_clean_stack": 1.33}, {"atom": "O267", "bonds_angstrom": {"Al189": 1.853, "Al211": 1.881, "Al262": 1.95}, "bond_angles_degrees": [88.2, 92.5, 144.1], "iao_charge": -0.89, "iao_charge_in_the_clean_stack": -0.86}, {"atom": "Al275", "bonds_angstrom": {"O151": 1.865, "O165": 1.882, "O176": 1.893, "O197": 1.907, "O154": 1.946}, "iao_charge": 1.3, "iao_charge_in_the_clean_stack": 1.29}], "new_bonds_angstrom": {"O170–Ga286": 1.97, "Al194–O281": 1.9, "O197–Ga286": 1.85, "O207–Ga286": 2.12, "Al276–Ga286": 2.54}, "broken_bonds_angstrom": {"Al220–O282": 2.56, "O237–Al240": 2.48, "O267–Al275": 2.6}, "largest_move_of_a_host_atom_angstrom": {"within 5 Å": 0.72, "beyond": 0.31}, "localised_orbitals": [{"eV": 2.25, "spin": "both", "filling": 1.0, "share_on_the_near_atoms": 0.92, "largest_shares": {"Ga286": 0.34, "Al276": 0.15, "O197": 0.08, "O217": 0.08}}], "included_correction_for_periodic_images_eV": 0.41, "near_atoms_angstrom": {"Ga286": [-0.36, -0.86, -0.85], "O207": [1.47, -1.13, 0.18], "O170": [-1.83, -0.41, 0.39], "O197": [-0.39, 0.67, -1.89], "O281": [1.0, 0.85, 2.16], "Al240": [-2.07, 0.14, 2.04], "Al218": [2.91, -0.17, -0.19], "Al273": [0.95, -0.82, 2.77], "O282": [-0.87, -0.85, 2.87], "Al174": [1.29, -2.88, -0.18], "O274": [2.9, 1.49, 0.52], "O217": [-0.24, -3.3, 0.52], "O193": [-1.55, 1.79, 2.41], "Al248": [0.14, 2.33, 2.45], "Al230": [0.1, 2.18, -2.63], "Al262": [-3.0, -1.75, 0.2], "Al275": [-1.87, 0.27, -3.01], "O176": [-3.05, 1.06, -1.76], "Al276": [-0.21, -2.56, -2.73], "O267": [-3.12, -1.63, -1.74], "Al195": [-1.11, -2.66, 2.72], "O154": [-0.84, -1.17, -3.82], "O237": [-2.83, -2.23, 2.04], "O151": [-1.3, 1.8, -3.9], "O266": [-3.71, 0.83, 2.45], "O242": [0.94, -0.54, 4.64], "O254": [0.1, 2.16, 4.42], "Al220": [-0.46, 0.53, 4.99], "Al189": [-3.2, -3.47, -1.94], "O165": [-3.43, -0.16, -3.98], "O269": [-2.29, 0.07, 4.85], "Al203": [-3.39, -3.99, 1.81], "Al211": [-4.31, -1.48, -3.19], "N5": [-0.49, 0.55, 6.9]}}, "change of HSE06's formation energy in a cell of twice the area, eV": -0.06, "higher_forms_without_the_electronic_search": {"HSE06": [{"eV_higher": 0.18, "net_spin_moment_mu_B": 0, "new_bonds_angstrom": {"O170–Ga286": 2.03, "Al194–O281": 1.93, "O197–Al276": 1.82, "O197–Ga286": 1.84, "O207–Ga286": 2.07, "Al230–Ga286": 2.65}, "broken_bonds_angstrom": {"O197–Al230": 3.25}}], "r²SCAN": [{"eV_higher": 0.08, "net_spin_moment_mu_B": 0, "new_bonds_angstrom": {"O170–Ga286": 2.03, "Al194–O281": 1.93, "O197–Al276": 1.82, "O197–Ga286": 1.85, "O207–Ga286": 2.08, "Al230–Ga286": 2.65}, "broken_bonds_angstrom": {"O197–Al230": 3.24}}, {"eV_higher": 0.15, "net_spin_moment_mu_B": 0, "new_bonds_angstrom": {"O170–Ga286": 2.02, "Al192–O263": 2.14, "Al194–O281": 1.85, "O197–Ga286": 1.92, "O207–Al273": 2.26, "O215–Al222": 2.17}, "broken_bonds_angstrom": {"Al220–O282": 2.56}}]}}], "to_add_to_HSE06's_formation_energies_eV": {"with Al from amorphous Al₂O₃ that is in equilibrium with the element O": -7.49}, "agreement_of_the_functionals": {"formation_energies_of_one_sign": "3 of 3"}, "run_times": ["r²SCAN relaxation in our DFT code (285 atoms): 55 s on 16 vCPUs (AMD EPYC).", "search of the defect's forms with the learned potential PET-MAD, 2 runs (285 atoms): 203 to 208 s each on 16 vCPUs (AMD EPYC, Intel Xeon).", "r²SCAN single point with a search for lower states in our DFT code (285 atoms): 111 s on 16 vCPUs (AMD EPYC).", "r²SCAN rough single points on the proposed forms in our DFT code, 4 runs (285 atoms): 86 to 160 s each on 16 vCPUs (AMD EPYC, AMD EPYC 9755, Intel Xeon).", "r²SCAN relaxation in our DFT code, 16 runs (285 atoms): 10 to 31 s each on one H100.", "relaxations with a learned potential, and not DFT, 6 runs (285 atoms): 8 to 20 s each on one shared H100.", "r²SCAN single point with a search for lower states in our DFT code, 4 runs (285 atoms): 12 to 17 s each on one H100.", "HSE06 relaxation in our DFT code (285 atoms): 322 s on 16 vCPUs (AMD EPYC).", "HSE06 single point with a search for lower states in our DFT code (285 atoms): 36 s on one H200.", "HSE06 relaxation in our DFT code, 7 runs (285 to 570 atoms): 17 to 80 s each on one H100.", "HSE06 single point with a search for lower states in our DFT code, 5 runs (285 atoms): 36 to 104 s each on one H100.", "HISS single point with a search for lower states in our DFT code, 3 runs (285 atoms): 51 to 70 s each on one H100.", "HISS single point with a search for lower states in our DFT code (285 atoms): 59 s on one H200.", "TASK single point with a search for lower states in our DFT code, 3 runs (285 atoms): 12 to 17 s each on one H100.", "TASK single point with a search for lower states in our DFT code (285 atoms): 141 s on 16 vCPUs (AMD EPYC).", "HSE06 relaxation in our DFT code (570 atoms): 31 s on one H200."]}